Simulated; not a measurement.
{"formula": "Ti3FeAs2", "space_group": "P-4m2", "property": "relaxed structure and formation energy", "method": {"name": "r²SCAN", "program": "dft", "known_error": "On magnetic metals in our tests, it missed measured formation enthalpies by 0.08 eV per atom and volumes by 2% on average. Its competing phases and elements may have used any of our builds. Put on one zero, their energies agreed within 0.13 meV per atom in nine of ten, but about one magnetic run in fifty ended in another state."}, "notes": ["A learned potential took the relaxation's first steps, and DFT finished it. No distortion of lower symmetry was looked for, except any that an order of spins or orbitals brings, so the crystal may be unstable against one.", "The hull is built from a list of measured and predicted phases of these elements, in the same method. Most of those were relaxed by a learned potential and then loosely by DFT, which in a few left the potential's cell as it was.", "In our tests the cohesive energies of 22 transition metals missed by 0.4 eV per atom on average, and a compound carries its elements' errors in proportion.", "The states at the Fermi level are averaged over about 0.1 eV.", "A label such as Ti1 counts that element's sites, in the structure's order.", "Our list of phases has no other structure of this formula, so none was compared.", "r²SCAN puts the magnetic metals Cr, Fe and Co too low in energy beside many of their compounds, so one that has been made can seem unstable, most of all where that element is among its competing phases. In our tests, the formation energies of CoSb, Co₂P, Zr₂Co, HfCo₂, FeGe, FeSi and Cr₃Si lay about 0.1 to 0.2 eV per atom above measured ones, but those of Pt's alloys with Cr or Fe (CrPt₃, FePt, FePt₃ and Fe₃Pt) lay about as far below.", "r²SCAN can give a metal moments that are too large, or that the real one lacks, and can choose the wrong order."], "caution": "Some of these results are doubtful; see the notes after them.", "values": {"formation_energy_eV_per_atom": -0.806, "energy_above_hull_meV_per_atom": 45, "cohesive_energy_eV_per_atom": 4.88, "band_gap_eV": 0.0, "states_at_fermi_level_per_eV_per_atom": 0.7, "unenhanced_sommerfeld_coefficient_mJ_per_K2_per_mol_of_atoms": 1.65, "density_g_per_cm3": 6.4, "volume_Å3_per_atom": 15.1, "magnetic_order": "antiferromagnetic", "kind_of_order_is_decided_in_this_method": true, "net_moment_μB_per_formula_unit": 0.0, "dimensions_of_bonding": 3, "is_polar": false, "nearest_neighbours_Å": {"Ti–Fe": 2.57, "Ti–As": 2.59}, "neighbours": {"Ti1": "4 Fe at 2.57 Å, 4 As at 2.59 Å and 4 Ti at 3.03 Å", "Ti2": "5 As (1 at 2.59 and 4 at 2.64 Å), 6 Ti (2 at 3.03 and 4 at 3.26 Å) and 2 Fe at 3.03 Å", "Fe": "8 Ti (4 at 2.57 and 4 at 3.03 Å) and 4 As at 2.59 Å", "As": "7 Ti (3 at 2.59 and 4 at 2.64 Å) and 2 Fe at 2.59 Å"}, "shortest_distances_of_other_pairs_Å": {"Fe–Fe": 3.64}, "lowest_mixture_of_other_formulas": [{"formula": "Ti3As2", "space_group": "Pnma", "share_of_atoms": 0.833, "formation_energy_eV_per_atom": -1.021, "structure_is_by_analogy": true}, {"formula": "Fe", "share_of_atoms": 0.167}], "energy_above_that_mixture_meV_per_atom": 45}, "structure": {"cell": {"a": 3.638, "c": 6.848}, "sites": [["Ti", "1a", 0, 0, 0], ["Ti", "2g", 0, 0.5, 0.3536], ["Fe", "1b", 0.5, 0.5, 0], ["As", "2g", 0, 0.5, 0.7315]], "relaxed_in": "r²SCAN", "before_relaxation": {"source": "a calculated one, made by putting other elements into a structure from the Materials Project or the Crystallography Open Database and relaxing it with the learned potential PET-OMat", "space_group": "P-4m2", "cell": {"a": 3.624, "c": 6.83}, "sites": [["Ti", "1a", 0, 0, 0], ["Ti", "2g", 0, 0.5, 0.3507], ["Fe", "1b", 0.5, 0.5, 0], ["As", "2g", 0, 0.5, 0.7317]]}}, "notes_on_the_results": {"notes": ["Through its 4 As, Ti1 shares edges with 4 Ti and 4 Fe, and corners with 16 Ti (Ti–As–Ti 89 to 135°). Through its 5 As, Ti2 shares edges with 10 Ti and 2 Fe, and corners with 10 Ti (Ti–As–Ti 130 to 154°) and 6 Fe. Through its 4 As, Fe shares edges with 8 Ti, and corners with 12 Ti and 4 Fe (Fe–As–Fe 89°).", "The formation energy is relative to ω-Ti (lower in r²SCAN than its usual form), ferromagnetic bcc Fe and black As (not its usual form).", "In its magnetic order, a distortion strains the crystal by up to 1.4%, which is averaged out in the structure that is given."]}, "run_times": {"relaxation_and_ground_state": ["r²SCAN single point, 8 runs: from 9 s (6 atoms, 486 k-points, light settings) to 35 s (12 atoms, 256 k-points, spin-polarised, light settings) on 4 vCPUs (AMD EPYC), summing to 2.8 min.", "r²SCAN single point, 4 runs (12 atoms, spin-polarised): from 11 s (256 k-points, light settings) to 32 s (500 k-points) on 16 vCPUs (AMD EPYC), summing to 71 s.", "r²SCAN relaxation (6 atoms, 400 k-points, spin-polarised, 6 steps): 30 s on 4 vCPUs (AMD EPYC).", "r²SCAN relaxation (12 atoms, 224 k-points, spin-polarised, 5 steps): 31 s on 16 vCPUs (AMD EPYC).", "r²SCAN single point with band energies (12 atoms, 500 k-points, bands at 226 k-points, spin-polarised): 51 s on 16 vCPUs (AMD EPYC).", "Together these used 54 vCPU-minutes."]}}